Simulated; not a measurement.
{"formula": "ZnRuSbO6", "space_group": "P4_2nm", "property": "altermagnetism and spin splitting", "method": {"name": "r²SCAN", "program": "dft", "known_error": "Its classing of a given order agreed with a second analysis for all 137 antiferromagnets in our tests, so it is as sure as the calculated order and structure."}, "notes": ["The values leave out spin–orbit coupling.", "The remaining notes are on the crystal's structure and ground state.", "The magnetic orders were compared without spin–orbit coupling, which is strong on Ru, and can change which is lowest.", "r²SCAN can choose the wrong magnetic order, or give one to a crystal that really has none."], "caution": "The crystal's structure or ground state is in some doubt; see the notes after the results.", "values": {"is_altermagnet": false, "largest_spin_moment_within_a_sphere_μB": 1.54, "best_other_order_less_best_altermagnet_meV_per_magnetic_atom": -9.9}, "structure": {"cell": {"a": 4.646, "c": 9.203}, "sites": [["Zn", "2a", 0, 0, 0], ["Ru", "2a", 0, 0, 0.3325], ["Sb", "2a", 0, 0, 0.6696], ["O", "4c", 0.1876, 0.1876, 0.4984], ["O", "4c", 0.1974, 0.1974, 0.176], ["O", "4c", 0.202, 0.202, 0.829]], "relaxed_in": "r²SCAN", "starting_structure": "a calculated one from the Alexandria database"}, "ground_state": {"method": "r²SCAN", "program": "dft", "energy_above_hull_meV_per_atom": 37, "magnetic_order": "antiferromagnetic"}, "notes_on_the_results": {"notes": ["In the calculated order, spins are opposed in all of the Ru–Ru pairs at 4.65 Å and in half at 5.65 Å. The real crystal's pattern can be another.", "It isn't an altermagnet, since a translation takes one spin's atoms to the other's, which makes the two spins' bands the same at every k-point. Of the orders that were searched, the best altermagnet lies 9.9 meV per Ru higher. That compares the best order of each sort on the structure and k-points of the search's rougher runs, and so leaves out what each gains by relaxing.", "The remaining notes are on the crystal's structure and ground state.", "Without a U, the gap in r²SCAN of a compound with moments on an open d shell can be several times too narrow."]}}